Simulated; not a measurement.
{"formula": "YCu3Fe4O12", "space_group": "Im-3", "property": "altermagnetism and spin splitting", "method": {"name": "r²SCAN+U (U = 2.5 eV on Fe)", "program": "dft", "known_error": "Its classing of a given order agreed with a second analysis for all 137 antiferromagnets in our tests, so it is as sure as the calculated order and structure."}, "notes": ["In the calculated order, spins are opposed in all of the Fe–Fe pairs at 3.68 Å and in none at 5.21 Å. The real crystal's pattern can be another.", "The remaining notes are on the crystal's structure and ground state.", "The measured crystal that matches it was made under high pressure, and may be only metastable at normal pressure.", "r²SCAN binds monovalent Cu in oxides too weakly against divalent Cu and the metal, by about 0.1 eV for each Cu atom in our test against measurement. So it makes Cu₂O unstable against CuO and Cu, though the real one is stable.", "In our tests on oxides, the gap in r²SCAN with a U missed measured ones by 0.5 eV on average, and was about as often too wide as too narrow.", "r²SCAN+U can choose the wrong magnetic order, or give one to a crystal that really has none."], "structure": {"cell": {"a": 7.365}, "sites": [["Y", "2a", 0, 0, 0], ["Cu", "6b", 0, 0.5, 0.5], ["Fe", "8c", 0.25, 0.25, 0.25], ["O", "24g", 0, 0.1648, 0.3085]], "relaxed_in": "r²SCAN+U (U = 2.5 eV on Fe)", "starting_structure": "a measured one from the Crystallography Open Database"}, "values": {"is_altermagnet": false, "largest_spin_moment_within_a_sphere_μB": 3.9, "best_other_order_less_best_altermagnet_meV_per_magnetic_atom": -58}, "ground_state": {"method": "r²SCAN+U", "program": "dft", "energy_above_hull_meV_per_atom": 24, "magnetic_order": "antiferromagnetic"}, "notes_on_the_results": {"notes": ["It isn't an altermagnet, since a translation takes one spin's atoms to the other's, which makes the two spins' bands the same at every k-point. Of the orders that were searched, the best altermagnet lies 58 meV per Fe higher. That compares the best order of each sort on the structure and k-points of the search's rougher runs, and so leaves out what each gains by relaxing."]}}